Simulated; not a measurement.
{"formula": "Hf4InSn", "space_group": "Cmmm", "property": "electric field gradients and quadrupole couplings", "method": {"name": "r²SCAN", "program": "dft", "known_error": "In our tests on 74 crystals, 83 quadrupole couplings of various elements lay typically 10% from the measured ones, and within 25% four times in five, though small ones can be far off."}, "notes": ["The gradients are for atoms at rest. Vzz is the tensor's principal value of largest size. A coupling is the size of eQVzz/h, for the isotope's tabulated quadrupole moment Q (Stone, IAEA, INDC(NDS)-0833, 2021). A site's number counts its element's sites in the structure's order.", "Spin–orbit coupling is left out, which can move the gradients at and beside Hf, In and Sn. In our tests it moved some heavy elements' by next to nothing, and Bi's in Bi₂Se₃ by over half."], "caution": "Some of these results are doubtful; see the notes after them.", "values": {"sites": {"Hf1": {"Vzz_1e21_V_per_m2": 5.16, "asymmetry": 0.58, "isotope": "177Hf", "quadrupole_coupling_size_MHz": 420, "highest_NQR_line_MHz": 86.9}, "Hf2": {"Vzz_1e21_V_per_m2": 4.07, "asymmetry": 0.77, "isotope": "177Hf", "quadrupole_coupling_size_MHz": 332, "highest_NQR_line_MHz": 66.5}, "In": {"Vzz_1e21_V_per_m2": -14.8, "asymmetry": 0.03, "Vzz_axis": "along b", "isotope": "115In", "quadrupole_coupling_size_MHz": 277, "highest_NQR_line_MHz": 46.2}, "Sn": {"Vzz_1e21_V_per_m2": -11.3, "asymmetry": 0.02}}}, "structure": {"cell": {"a": 4.398, "b": 13.638, "c": 4.406}, "sites": [["Hf", "4i", 0, 0.3294, 0], ["Hf", "4j", 0, 0.1712, 0.5], ["In", "2a", 0, 0, 0], ["Sn", "2c", 0.5, 0, 0.5]], "relaxed_in": "r²SCAN", "starting_structure": "a calculated one from the Alexandria database"}, "ground_state": {"method": "r²SCAN", "program": "dft", "energy_above_hull_meV_per_atom": 79, "magnetic_order": "none"}, "notes_on_the_results": {"notes": ["By Löwdin's projections, In's p orbital along the axis of Vzz holds 0.99 electrons, and the two across it 0.72 each on average. These counts move charge from anions to cations, so they compare only between sites with like neighbours, and to about 0.03 electron. In our tests such counts followed large changes of a gradient, but not always those of about 10%.", "At Hf1, Hf2 and Sn, a coarser mesh of k-points may change the gradient by up to a quarter, or by 0.04 × 10²¹ V/m² where it is small."]}, "run_times": {"this_property": ["r²SCAN single point with electric field gradients, 2 runs (6 atoms): 19 s (1,536 k-points) and 32 s (3,300 k-points) on 16 vCPUs (Intel Xeon).", "r²SCAN single point (6 atoms, 672 k-points): 56 s on 4 vCPUs (Intel Xeon).", "Together these used 17 vCPU-minutes."]}}